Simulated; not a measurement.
{"formula": "Cu2NiCr3Se8", "space_group": "R-3m", "property": "magnetic ground state among collinear orders", "method": {"name": "r²SCAN", "program": "dft", "known_error": "On metals of V to Ni other than oxides and halides in our tests, it told rightly whether a magnet has a net moment or is an antiferromagnet in 82 of 96, made strong magnets' net moments 14% too large on average, and gave moments to 13 of 22 that have no magnetic order. Its competing phases and elements may have used any of our builds. Put on one zero, their energies agreed within 0.13 meV per atom in nine of ten, but about one magnetic run in fifty ended in another state."}, "notes": ["The moments are spins alone, and a site's is that within a sphere whose radius is about 0.4 of its atom's shortest bond.", "A label such as Se1 counts that element's sites, in the structure's order.", "Plain r²SCAN's moments in the antiferromagnetic metals that we tested were about right where the measured ones are large, but 1 to 2 μB too high where those are about 2 μB or less. Plain r²SCAN also gives moments, small or large, to many metals that have no magnetic order.", "Without a U, r²SCAN can turn an insulating sulfide or selenide with moments into a metal, as r²SCAN did GaV₄S₈ in our tests, though most such metals had no gap in HSE06 either."], "caution": "Some of these results are doubtful; see the notes after them.", "structure": {"cell": {"a": 7.251, "c": 18.037}, "sites": [["Cu", "6c", 0, 0, 0.3732], ["Ni", "3a", 0, 0, 0], ["Cr", "9d", 0.5, 0, 0.5], ["Se", "6c", 0, 0, 0.2422], ["Se", "18h", 0.1545, 0.8455, 0.0836]], "relaxed_in": "r²SCAN", "starting_structure": "a calculated one from the Materials Project"}, "values": {"magnetic_order": "antiferromagnetic", "kind_of_order_is_decided_in_this_method": false, "net_moment_μB_per_formula_unit": 0.0, "site_moments_μB": {"Cu": [0.04, -0.04], "Cr": [2.82, -2.82], "Se1": [0.08, -0.08], "Se2": [0.09, -0.09]}, "list_of_orders": [{"order": "the ground state's order (spins opposed in none of the Cr–Cr pairs at 3.63 Å and all at 6.37 Å)", "energy_meV_per_magnetic_atom": -0.9}, {"order": "parallel spins (0.4 μB on Ni)", "energy_meV_per_magnetic_atom": 0}, {"order": "spins opposed in 1/3 of the Cr–Cr pairs at 3.63 Å and 1/3 at 6.37 Å", "energy_meV_per_magnetic_atom": 17.6}, {"order": "spins opposed in 1/3 of the Cr–Cr pairs at 3.63 Å and 1/3 at 6.37 Å (0.1 μB on Ni)", "energy_meV_per_magnetic_atom": 17.6}]}, "ground_state": {"method": "r²SCAN", "program": "dft", "energy_above_hull_meV_per_atom": 13}, "notes_on_the_results": {"notes": ["By their coarse meshes of k-points, the list's energies can be several meV off.", "The magnetic order is undecided, since the lowest states are too close to rank with confidence. One of them has a net moment of 8.3 μB per formula unit, and the values are for another. Spins are parallel out to 6.28 Å, and opposed in all of the Cr–Cr pairs at 6.37 Å and in none at 7.25 Å. The spins form alternating (001) layers, 6.0 Å apart.", "This is the lowest state found from ten collinear starts. The list's distances and energies, per Cr, are from rougher runs with fewer k-points, on the structure relaxed from parallel spins. With the full k-points, and relaxed only where that promised a gain, this state lies 2.0 meV per Cr below parallel spins. Relaxing this order promised next to no gain, so its structure is the one to which the parallel start relaxed. The list leaves out further states, from +28 up."]}}